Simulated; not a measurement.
{"formula": "V6Mo2Mn", "space_group": "C2/m", "property": "magnetic ground state among collinear orders", "method": {"name": "r²SCAN", "program": "dft", "known_error": "On metals of V to Ni other than oxides and halides in our tests, it told rightly whether a magnet has a net moment or is an antiferromagnet in 82 of 96, made strong magnets' net moments 14% too large on average, and gave moments to 13 of 22 that have no magnetic order. Its competing phases and elements may have used any of our builds. Put on one zero, their energies agreed within 0.13 meV per atom in nine of ten, but about one magnetic run in fifty ended in another state."}, "notes": ["The moments are spins alone, and a site's is that within a sphere whose radius is about 0.4 of its atom's shortest bond.", "A label such as V1 counts that element's sites, in the structure's order.", "Plain r²SCAN's moments in the antiferromagnetic metals that we tested were about right where the measured ones are large, but 1 to 2 μB too high where those are about 2 μB or less. Plain r²SCAN also gives moments, small or large, to many metals that have no magnetic order."], "caution": "Some of these results are doubtful; see the notes after them.", "structure": {"cell": {"a": 8.822, "b": 4.327, "c": 7.725, "beta": 124.45}, "sites": [["V", "4i", 0.0042, 0, 0.6705], ["V", "4i", 0.331, 0, 0.1077], ["V", "4i", 0.3361, 0, 0.4476], ["Mo", "4i", 0.3322, 0, 0.7747], ["Mn", "2a", 0, 0, 0]], "relaxed_in": "r²SCAN", "starting_structure": "a calculated one from the Alexandria database"}, "values": {"magnetic_order": "antiferromagnetic", "kind_of_order_is_decided_in_this_method": true, "net_moment_μB_per_formula_unit": 0.0, "site_moments_μB": {"V1": [0.34, -0.34], "V2": [0.7, -0.7], "V3": [0.08, -0.08], "Mo": [0.23, -0.23], "Mn": [1.69, -1.69]}, "list_of_orders": [{"order": "the ground state's order (spins opposed in all of the Mn–V2 pairs at 2.51 Å)", "energy_meV_per_magnetic_atom": -3.5}, {"order": "no moments", "energy_meV_per_magnetic_atom": 0}]}, "ground_state": {"method": "r²SCAN", "program": "dft", "energy_above_hull_meV_per_atom": 62}, "notes_on_the_results": {"notes": ["By their coarse meshes of k-points, the list's energies can be several meV off.", "Spins are opposed in all of the Mn–V2 pairs at 2.54 Å and in all of the V2–V2 pairs at 2.61 Å. The spins form alternating (101) layers, 1.9 Å apart.", "This is the lowest state found from 22 collinear starts. The list's distances and energies, per magnetic atom, are from rougher runs with fewer k-points, on the structure relaxed from parallel spins. With the two compared states relaxed and with the full k-points, this state lies 7.5 meV per magnetic atom below the state without moments. The atoms that count as magnetic here are 1/3 of the V and all of the Mn."]}}